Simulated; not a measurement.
{"formula": "MgZr4C3", "space_group": "R-3m", "property": "surface energy and work function", "of": {"face": "(0 0 0 1)", "terminations": ["Mg, with Zr at 2.70 Å beneath it as cut", "Zr, with C at 1.15 Å beneath it as cut"]}, "method": {"name": "r²SCAN on a slab", "program": "dft", "known_error": "In our r²SCAN tests, work functions were 0.2 eV too low on average and up to 0.7 (37 faces of 16 crystals), and five elements' mean surface energies within 21% of measurement; compounds' are untested."}, "notes": ["The surface stress is rough: in our test on one face of a metal, it went from 0.8 to 1.9 N/m with the mesh and the thickness.", "The cut breaks 31.0 Mg–Zr (3.32 Å) bonds per nm², for the two new faces together.", "The slab's two sides differ, so its energy and stress are their means, and any pair of numbers is in the order of the terminations.", "The slab is bare and stoichiometric. A learned potential (PET-OMat) chose its cut and starting positions, from which r²SCAN relaxed it, with its middle held. A reconstruction may have been missed, and no other thickness was tried."], "structure": {"cell": {"a": 3.342, "c": 39.792}, "sites": [["Mg", "3a", 0, 0, 0], ["Zr", "6c", 0, 0, 0.1338], ["Zr", "6c", 0, 0, 0.4011], ["C", "3b", 0, 0, 0.5], ["C", "6c", 0, 0, 0.2367]], "relaxed_in": "r²SCAN", "starting_structure": "a calculated one, made by putting other elements into a structure from the Materials Project or the Crystallography Open Database and relaxing it with the learned potential PET-OMat", "slab": {"atoms": 8, "thickness_A": 13.3, "surface_cell": {"a": 3.34, "b": 3.34, "gamma": 120.0}}}, "values": {"mean_surface_energy_J_per_m2": 1.31, "work_function_eV": [4.01, 4.56], "mean_tensile_surface_stress_averaged_over_directions_N_per_m": 0.4, "outer_atoms_move_out_from_slab_middle_A": [{"Mg": -0.07}, {"Zr": -0.02}]}, "ground_state": {"method": "r²SCAN", "program": "dft", "energy_above_hull_meV_per_atom": 16, "magnetic_order": "none"}, "run_times": {"this_property": ["The learned potential PET-OMat, first guess at the structure, which DFT may not use (8 atoms): 7 s on 4 vCPUs (AMD EPYC).", "The learned potential PET-OMat, screening and relaxations of candidate slabs, 3 runs (at most 112 atoms): from 42 s (1 face) to 3.1 min (13 faces) on 16 vCPUs, summing to 4.7 min.", "r²SCAN relaxation in a fixed cell (8 atoms, 121 k-points, cell with vacuum, 5 steps): 17 s on 4 vCPUs (Intel Xeon 6975P-C).", "r²SCAN single point, 2 runs (8 atoms): 10 s (289 k-points, cell with vacuum) and 34 s (1,445 k-points) on 4 vCPUs.", "r²SCAN relaxation in a fixed cell, 2 runs (32 atoms, 33 k-points, cell with vacuum): 50 s (5 steps) and 1.7 min (6 steps) on 16 vCPUs (Intel Xeon).", "r²SCAN single point, 4 runs: from 30 s (8 atoms, 1,955 k-points) to 2.1 min (32 atoms, 85 k-points, cell with vacuum) on 16 vCPUs, summing to 3.9 min.", "Together these used 3.0 vCPU-hours.", "These runs were for 3 cuts of its faces together."]}}